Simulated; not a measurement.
{"formula": "Bi2V3(PO4)6", "space_group": "P1", "property": "electric field gradients and quadrupole couplings", "method": {"name": "r²SCAN+U (U = 1 eV on V)", "program": "dft", "known_error": "In our tests on 74 crystals, none a known magnet or with a U, 83 quadrupole couplings lay typically 10% from the measured ones, but small ones can be far off, and in four salts with nearly degenerate d orbitals Fe's Mössbauer splittings were mostly 1.6 to 3 times too large."}, "notes": ["The gradients are for atoms at rest. Vzz is the tensor's principal value of largest size. A coupling is the size of eQVzz/h, for the isotope's tabulated quadrupole moment Q (Stone, IAEA, INDC(NDS)-0833, 2021, and for Bi arXiv:2503.19488). A site's number counts its element's sites in the structure's order. The gradients are calculated with harder PAW data than usual, which can change the gradients at elements other than Bi by about a tenth.", "Spin–orbit coupling is left out, which can move the gradients at and beside Bi. In our tests it moved some heavy elements' by next to nothing, and Bi's in Bi₂Se₃ by over half.", "The gradients are those of the magnetic state, whose order, uneven filling of the orbitals or slight distortion can give a site a gradient or an asymmetry that the structure's symmetry forbids. Where it makes a site's atoms differ, the largest is given. An NQR line leaves out the hyperfine field of that order, which would split it.", "The remaining notes are on the crystal's structure and ground state.", "r²SCAN+U can choose the wrong magnetic order, or give one to a crystal that really has none.", "A U can give moments to a compound with one d electron that really has none, as it does the metal SrVO₃, and VO₂, whose ions really pair.", "With a U, an order of the d orbitals can distort a crystal far more than it really does."], "caution": "Some of these results are doubtful; see the notes after them.", "values": {"sites": {"Bi1": {"Vzz_1e21_V_per_m2": 9.73, "asymmetry": 0.71, "Vzz_axis": "at 86° to its shortest bond (to O)", "isotope": "209Bi", "quadrupole_coupling_size_MHz": 99.2, "highest_NQR_line_MHz": 15.8}, "Bi2": {"Vzz_1e21_V_per_m2": -24.0, "asymmetry": 0.07, "Vzz_axis": "at 49° to its shortest bond (to O)", "isotope": "209Bi", "quadrupole_coupling_size_MHz": 245, "highest_NQR_line_MHz": 40.8}, "V1": {"Vzz_1e21_V_per_m2": 6.45, "asymmetry": 0.17, "isotope": "51V", "quadrupole_coupling_size_MHz": 8.12, "highest_NQR_line_MHz": 1.73}, "V2": {"Vzz_1e21_V_per_m2": 6.25, "asymmetry": 0.33, "isotope": "51V", "quadrupole_coupling_size_MHz": 7.86, "highest_NQR_line_MHz": 1.67}, "V3": {"Vzz_1e21_V_per_m2": 8.32, "asymmetry": 0.26, "isotope": "51V", "quadrupole_coupling_size_MHz": 10.5, "highest_NQR_line_MHz": 2.23}, "P1": {"Vzz_1e21_V_per_m2": 1.73, "asymmetry": 0.44}, "P2": {"Vzz_1e21_V_per_m2": -3.78, "asymmetry": 0.38}, "P3": {"Vzz_1e21_V_per_m2": -1.43, "asymmetry": 0.94}, "P4": {"Vzz_1e21_V_per_m2": -3.26, "asymmetry": 0.64}, "P5": {"Vzz_1e21_V_per_m2": -1.45, "asymmetry": 0.29}, "P6": {"Vzz_1e21_V_per_m2": 5.57, "asymmetry": 0.9}, "O1": {"Vzz_1e21_V_per_m2": 9.25, "asymmetry": 0.04, "isotope": "17O", "quadrupole_coupling_size_MHz": 5.73, "highest_NQR_line_MHz": 1.72}, "O2": {"Vzz_1e21_V_per_m2": 7.49, "asymmetry": 0.37, "isotope": "17O", "quadrupole_coupling_size_MHz": 4.64, "highest_NQR_line_MHz": 1.36}, "O3": {"Vzz_1e21_V_per_m2": 8.22, "asymmetry": 0.08, "isotope": "17O", "quadrupole_coupling_size_MHz": 5.09, "highest_NQR_line_MHz": 1.52}, "O4": {"Vzz_1e21_V_per_m2": -9.06, "asymmetry": 0.84, "isotope": "17O", "quadrupole_coupling_size_MHz": 5.61, "highest_NQR_line_MHz": 1.52}, "O5": {"Vzz_1e21_V_per_m2": 11.1, "asymmetry": 0.31, "isotope": "17O", "quadrupole_coupling_size_MHz": 6.88, "highest_NQR_line_MHz": 2.03}, "O6": {"Vzz_1e21_V_per_m2": 11.2, "asymmetry": 0.39, "isotope": "17O", "quadrupole_coupling_size_MHz": 6.94, "highest_NQR_line_MHz": 2.02}, "O7": {"Vzz_1e21_V_per_m2": 8.23, "asymmetry": 0.33, "isotope": "17O", "quadrupole_coupling_size_MHz": 5.1, "highest_NQR_line_MHz": 1.5}, "O8": {"Vzz_1e21_V_per_m2": 8.68, "asymmetry": 0.76, "isotope": "17O", "quadrupole_coupling_size_MHz": 5.37, "highest_NQR_line_MHz": 1.48}, "O9": {"Vzz_1e21_V_per_m2": 11.2, "asymmetry": 0.27, "isotope": "17O", "quadrupole_coupling_size_MHz": 6.92, "highest_NQR_line_MHz": 2.05}, "O10": {"Vzz_1e21_V_per_m2": 9.0, "asymmetry": 0.36, "isotope": "17O", "quadrupole_coupling_size_MHz": 5.57, "highest_NQR_line_MHz": 1.63}, "O11": {"Vzz_1e21_V_per_m2": 9.87, "asymmetry": 0.33, "isotope": "17O", "quadrupole_coupling_size_MHz": 6.11, "highest_NQR_line_MHz": 1.79}, "O12": {"Vzz_1e21_V_per_m2": 11.0, "asymmetry": 0.36, "isotope": "17O", "quadrupole_coupling_size_MHz": 6.82, "highest_NQR_line_MHz": 2.0}, "O13": {"Vzz_1e21_V_per_m2": 8.87, "asymmetry": 0.24, "isotope": "17O", "quadrupole_coupling_size_MHz": 5.49, "highest_NQR_line_MHz": 1.63}, "O14": {"Vzz_1e21_V_per_m2": 10.7, "asymmetry": 0.34, "isotope": "17O", "quadrupole_coupling_size_MHz": 6.6, "highest_NQR_line_MHz": 1.94}, "O15": {"Vzz_1e21_V_per_m2": 8.95, "asymmetry": 0.02, "isotope": "17O", "quadrupole_coupling_size_MHz": 5.54, "highest_NQR_line_MHz": 1.66}, "O16": {"Vzz_1e21_V_per_m2": 8.44, "asymmetry": 0.35, "isotope": "17O", "quadrupole_coupling_size_MHz": 5.23, "highest_NQR_line_MHz": 1.53}, "O17": {"Vzz_1e21_V_per_m2": 9.49, "asymmetry": 0.34, "isotope": "17O", "quadrupole_coupling_size_MHz": 5.88, "highest_NQR_line_MHz": 1.73}, "O18": {"Vzz_1e21_V_per_m2": 8.25, "asymmetry": 0.19, "isotope": "17O", "quadrupole_coupling_size_MHz": 5.11, "highest_NQR_line_MHz": 1.52}, "O19": {"Vzz_1e21_V_per_m2": 9.33, "asymmetry": 0.59, "isotope": "17O", "quadrupole_coupling_size_MHz": 5.77, "highest_NQR_line_MHz": 1.63}, "O20": {"Vzz_1e21_V_per_m2": 8.56, "asymmetry": 0.11, "isotope": "17O", "quadrupole_coupling_size_MHz": 5.3, "highest_NQR_line_MHz": 1.59}, "O21": {"Vzz_1e21_V_per_m2": 10.0, "asymmetry": 0.48, "isotope": "17O", "quadrupole_coupling_size_MHz": 6.21, "highest_NQR_line_MHz": 1.79}, "O22": {"Vzz_1e21_V_per_m2": 9.24, "asymmetry": 0.28, "isotope": "17O", "quadrupole_coupling_size_MHz": 5.72, "highest_NQR_line_MHz": 1.69}, "O23": {"Vzz_1e21_V_per_m2": 8.51, "asymmetry": 0.95, "isotope": "17O", "quadrupole_coupling_size_MHz": 5.26, "highest_NQR_line_MHz": 1.4}, "O24": {"Vzz_1e21_V_per_m2": 8.77, "asymmetry": 0.05, "isotope": "17O", "quadrupole_coupling_size_MHz": 5.43, "highest_NQR_line_MHz": 1.63}}}, "structure": {"cell": {"a": 8.288, "b": 8.337, "c": 8.832, "alpha": 117.53, "beta": 90.17, "gamma": 119.81}, "sites": [["Bi", "1a", 0, 0, 0], ["Bi", "1a", 0.4731, 0.9533, 0.4193], ["V", "1a", 0.1439, 0.3106, 0.4631], ["V", "1a", 0.6306, 0.2835, 0.9193], ["V", "1a", 0.8387, 0.6909, 0.5237], ["P", "1a", 0.0103, 0.7833, 0.2351], ["P", "1a", 0.2252, 0.8088, 0.7424], ["P", "1a", 0.4471, 0.4762, 0.2371], ["P", "1a", 0.5778, 0.5247, 0.7436], ["P", "1a", 0.7594, 0.2276, 0.234], ["P", "1a", 0.9309, 0.1726, 0.7437], ["O", "1a", 0.0109, 0.2067, 0.5874], ["O", "1a", 0.0901, 0.2878, 0.909], ["O", "1a", 0.0954, 0.8564, 0.6653], ["O", "1a", 0.0995, 0.006, 0.2482], ["O", "1a", 0.176, 0.7577, 0.2673], ["O", "1a", 0.1817, 0.5839, 0.6002], ["O", "1a", 0.1837, 0.833, 0.915], ["O", "1a", 0.2433, 0.3618, 0.2632], ["O", "1a", 0.3885, 0.4203, 0.6034], ["O", "1a", 0.4343, 0.9749, 0.757], ["O", "1a", 0.4508, 0.3195, 0.0591], ["O", "1a", 0.4974, 0.6876, 0.2518], ["O", "1a", 0.5299, 0.3421, 0.781], ["O", "1a", 0.5639, 0.0882, 0.256], ["O", "1a", 0.584, 0.5222, 0.3884], ["O", "1a", 0.6523, 0.7419, 0.9136], ["O", "1a", 0.7221, 0.2022, 0.0503], ["O", "1a", 0.7432, 0.5495, 0.6576], ["O", "1a", 0.7867, 0.2387, 0.757], ["O", "1a", 0.8095, 0.9256, 0.6712], ["O", "1a", 0.8573, 0.5931, 0.0552], ["O", "1a", 0.8727, 0.4682, 0.3742], ["O", "1a", 0.8941, 0.1539, 0.2507], ["O", "1a", 0.9139, 0.809, 0.3828]], "relaxed_in": "r²SCAN+U (U = 1 eV on V)", "starting_structure": "a calculated one from the Materials Project"}, "ground_state": {"method": "r²SCAN+U", "program": "dft", "energy_above_hull_meV_per_atom": 74, "magnetic_order": "ferromagnetic", "kind_of_order_is_decided_in_this_method": false}, "notes_on_the_results": {"notes": ["By Löwdin's projections, Bi1's p orbital along the axis of Vzz holds 0.44 electrons, and the two across it 0.46 each on average; Bi2's p orbital along the axis of Vzz holds 0.54 electrons, and the two across it 0.44 each on average. These counts move charge from anions to cations, so they compare only between sites with like neighbours, and to about 0.03 electron. In our tests an imbalance of under 0.2 electron followed the gradient poorly.", "Where the asymmetry is near 1, Vzz's sign and axis say little.", "The remaining notes are on the crystal's structure and ground state.", "The crystal's relaxation began in space group R3 with 35 atoms in the primitive cell, and didn't keep that symmetry.", "Started from a learned potential's guess instead, DFT relaxes the crystal into another form, with space group P1 and 13.08 Å³ per atom, which is 6 meV per atom lower, and which the energy above the hull doesn't count.", "The magnetic order is undecided, since an order that lay near or below parallel spins in rougher runs has no final run on this structure.", "The electrons with a U may settle in several states, and this is the lowest that a search found in this cell."]}, "run_times": {"this_property": ["r²SCAN+U single point with electric field gradients (70 atoms, 60 k-points, spin-polarised, 800 eV cutoff): 22 min on 32 vCPUs (Intel Xeon).", "r²SCAN+U single point (70 atoms, 60 k-points, spin-polarised): 26 min on 16 vCPUs (Intel Xeon).", "Together these used 19 vCPU-hours."]}}